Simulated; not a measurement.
{"formula": "K4ZnBi2", "space_group": "C222_1", "property": "band gap", "method": {"name": "HSE06, without phonons or spin–orbit coupling, but for the values that name the coupling", "program": "dft", "known_error": "In our tests on 56 compounds of Tl, Pb or Bi, HSE06 without spin–orbit coupling missed the measured gap by 0.5 eV on average, and was usually too wide."}, "notes": ["The change that spin–orbit coupling makes to the gap is from HSE06 made self-consistent with it.", "The gap with the coupling is the one to compare with measurement.", "In our tests on 16 gaps under 4 eV, HSE06 with the coupling was 0.2 eV narrower than measured on average, and it can be 1 eV narrower in an ionic crystal.", "The remaining notes are on the crystal's structure and ground state.", "The ground state's two gaps alone don't show whether spin–orbit coupling has inverted the bands."], "caution": "Some of these results are doubtful; see the notes after them.", "values": {"band_gap_eV": 0.98, "gap_type": "direct", "valence_top_at": "Γ", "conduction_bottom_at": "Γ", "least_direct_gap_eV": 0.98, "band_gap_with_spin_orbit_eV": 0.56, "least_direct_gap_with_spin_orbit_eV": 0.56}, "structure": {"cell": {"a": 6.237, "b": 10.455, "c": 17.098}, "sites": [["K", "4a", 0.1148, 0, 0], ["K", "4b", 0, -0.0011, 0.25], ["K", "8c", 0.1035, 0.3352, 0.8954], ["Zn", "4b", 0, 0.3353, 0.25], ["Bi", "8c", 0.1127, 0.326, 0.107]], "relaxed_in": "r²SCAN+rVV10", "starting_structure": "a measured one from the Crystallography Open Database"}, "ground_state": {"method": "r²SCAN+rVV10", "program": "dft", "energy_above_hull_meV_per_atom": 0, "band_gap_eV": 0.89, "band_gap_with_spin_orbit_eV": 0.53, "magnetic_order": "none"}, "notes_on_the_results": {"notes": ["In so narrow a gap the coupling may have inverted the bands, which this calculation doesn't check."]}, "run_times": {"this_property": ["HSE06 single point with band energies, 2 runs (14 atoms): 39 s (32 k-points, bands at 1 k-point) and 41 s (30 k-points, bands at 5 k-points) on 32 vCPUs (AMD EPYC).", "HSE06 single point with band energies (14 atoms, 9 k-points, bands at 6 k-points): 36 s on 16 vCPUs (AMD EPYC).", "HSE06+SOC single point with band energies (14 atoms, 32 k-points, bands at 1 k-point): 7.7 min on 16 vCPUs (AMD EPYC).", "Together these used 2.9 vCPU-hours."]}}